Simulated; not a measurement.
{"material": "amorphous SiO₂/largely crystalline HfO₂ with an oxide layer of 75% La and 25% Li", "family": "dipole layers between amorphous silica and largely crystalline hafnia", "design": {"dopant": "La", "codopant": "Li", "share": 25}, "added_cations_1e14_per_cm2": {"La": 5.44, "Li": 1.81}, "method": "Learned potentials made this structure. NEP89 quenched the two films, and PET-MAD relaxed them, and then, with every mass set to 25 u, melted the middle of the stack at 5000 K, held it at 3200 K for 4.5 ps, cooled it to 1400 K in 9 ps and then to 100 K, and relaxed it. r²SCAN at 500 eV (PAW, Γ point, dipole correction) then relaxed it for up to 12 steps, towards 0.12 eV/Å. Atoms tagged 0 stayed where the potentials put them, and those tagged 2 moved as one body. The undoped stacks' and crystalline oxides' values were calculated beforehand in the DFT code, with the same PAW files. A threshold shift is the vacuum step of a blank, which is the same stack with a layer of HfO₂, less this stack's.", "check_against_measurements": "This method missed its check: for six elements, differences between mean shifts were 0.32 V off, where 0.25 was allowed and predicting no change gives 0.44. That supports a large change's direction, and not its size. The other quantities are unchecked. No measured shift was compared for Li.", "limits": "There is no silicon channel, gate metal or fixed charge, and the layer was put at the interface by hand. The potentials have no explicit long-range electrostatics. PET-MAD's energies favour large dipoles more than r²SCAN's do, so it probably exaggerates differences between layers. The slab's free faces can set its gap. The melt's height is fixed by an assumed volume for each oxide, which the added thickness mostly repeats.", "note": "This is one small glass. Its step scatters from glass to glass by 0.6 to 1.2 V, depending on the layer, so only the mean of many is a prediction. A state's shares are as the DFT code divides it among the atoms, and another division would give other shares.", "zero_of_the_shifts": "The blank only adds HfO₂ to HfO₂, which should shift nothing, yet its vacuum step lies 0.26 ± 0.05 V from that of the stack with no layer, for an unknown cause. So the zero of these shifts is unsure by about that much, and those from the blank were mostly more negative than the measured ones.", "threshold_shift_of_all_cells_V": {"mean": -0.738, "standard_error": 0.068, "cells": 127, "mean_from_the_stack_with_no_layer": -0.471}, "r2SCAN": {"vacuum_step_hafnia_less_silica_eV": -1.543, "slab_gap_eV": 3.356, "highest_filled_state_shares": {"Si": 0.04, "O": 0.93, "Hf": 0.0, "Li": 0.03, "La": 0.0}, "lowest_empty_state_shares": {"Si": 0.04, "O": 0.52, "Hf": 0.06, "Li": 0.0, "La": 0.38}, "threshold_shift_V": -0.236, "largest_force_left_eV_per_angstrom": 0.108, "dopants": {"La": {"effective_coordination_number": 5.43, "oxygen_bond_angstrom": 2.424, "share_of_its_oxygens_on_Si": 0.38, "share_of_its_oxygens_on_Hf": 0.73}, "Li": {"effective_coordination_number": 2.45, "oxygen_bond_angstrom": 1.839, "share_of_its_oxygens_on_Si": 0.33, "share_of_its_oxygens_on_Hf": 0.83}}, "Si_O_Si_bridges": 43, "oxygens_on_one_Si": 10, "O_O_bonds": 0}, "structure_from_the_learned_potentials": {"cell_angstrom": [10.5, 10.5, 29.0], "elements": "Si O O Si O O O O O O O O O O Si O O O O Si O Si O Si O O O Si O O Si O Si Si O O O O O Si O O Si Si Si Si Si O O O O O O Si Si O O O Si Si Si Si O O O O O O Si Si O O O O O Hf O O Hf Hf O O O Hf Hf O Hf O Hf O O Hf O O O O O O O O O O Hf Hf O Hf O Hf Hf Hf O O Hf O O O O O O O O Hf O O O O O O Hf O O Hf O Hf Hf O Hf O Hf Hf Hf O O O Li O O La O O La O La O O O O O La Li La La", "tags": "011000001100101101111111010100100110011011101011111001101100001100000110122221121212221222111222221221211121111121112211121121211222111122212122111111111111111111", "positions_angstrom": [[5.218, 5.362, 7.94], [1.381, 6.587, 14.318], [8.208, 3.921, 9.207], [4.324, 3.213, 6.051], [1.137, 1.319, 5.867], [6.629, 0.207, 6.069], [0.399, 10.289, 8.021], [4.559, 6.758, 7.381], [0.304, 4.64, 9.522], [2.656, 7.686, 12.075], [2.836, 3.386, 5.409], [2.194, 7.564, 6.597], [0.379, 8.041, 10.108], [7.838, 1.337, 8.187], [0.946, 3.212, 9.06], [8.861, 6.388, 9.993], [4.456, 1.588, 6.18], [9.171, 9.801, 9.631], [4.139, 9.587, 13.416], [8.485, 2.225, 14.322], [5.318, 5.042, 9.565], [4.788, 9.405, 9.277], [4.191, 9.697, 10.822], [7.313, 1.787, 11.598], [0.028, 6.51, 5.448], [10.236, 6.419, 12.332], [10.154, 7.907, 7.602], [9.774, 7.27, 11.101], [5.563, 3.87, 5.175], [4.366, 4.037, 7.474], [0.53, 1.238, 13.073], [4.326, 9.26, 6.228], [7.028, 4.199, 5.877], [9.308, 5.124, 9.07], [8.826, 8.489, 11.772], [3.38, 8.829, 8.593], [7.637, 2.713, 6.085], [5.959, 8.368, 9.368], [4.022, 3.58, 11.584], [1.472, 2.885, 6.145], [6.3, 4.882, 11.876], [5.318, 7.665, 12.215], [3.999, 8.659, 12.081], [0.607, 7.782, 6.279], [2.282, 6.37, 12.988], [0.201, 0.11, 6.4], [8.996, 10.025, 11.216], [7.356, 2.318, 13.104], [3.804, 1.704, 19.367], [1.176, 0.319, 14.226], [9.923, 2.318, 13.557], [1.792, 2.91, 7.737], [9.182, 0.542, 6.088], [5.432, 3.997, 10.851], [8.645, 2.349, 9.143], [9.522, 5.233, 7.498], [6.137, 2.508, 10.737], [1.902, 2.888, 10.298], [10.381, 8.952, 8.834], [7.81, 1.194, 6.585], [5.103, 0.162, 6.621], [3.623, 8.076, 7.167], [10.191, 2.251, 8.755], [8.648, 1.964, 10.715], [5.194, 0.178, 8.229], [0.514, 9.245, 5.564], [6.644, 5.122, 7.172], [0.252, 3.848, 5.672], [9.777, 5.136, 5.911], [2.4, 3.484, 11.699], [3.697, 5.985, 13.75], [8.309, 4.967, 5.189], [8.808, 4.054, 18.211], [5.486, 8.432, 22.0], [5.488, 5.713, 21.816], [1.99, 6.967, 23.398], [1.989, 5.714, 21.816], [7.489, 0.126, 11.72], [8.883, 0.359, 19.68], [5.484, 1.712, 23.389], [7.213, 9.72, 20.214], [3.735, 0.419, 23.754], [3.853, 4.415, 20.082], [7.236, 9.55, 22.286], [0.237, 4.304, 22.304], [1.984, 3.187, 22.007], [1.812, 0.514, 19.612], [7.233, 2.859, 23.824], [8.983, 1.712, 23.392], [8.986, 3.19, 22.011], [5.601, 4.684, 15.01], [4.08, 3.126, 18.027], [7.151, 4.778, 20.163], [7.236, 8.114, 23.82], [1.98, 0.463, 21.803], [8.99, 5.718, 21.822], [8.983, 0.465, 21.803], [1.988, 8.434, 22.0], [5.403, 10.372, 17.946], [0.234, 2.858, 23.825], [5.485, 0.461, 21.802], [7.231, 6.985, 13.977], [3.736, 4.302, 22.296], [6.754, 0.546, 16.606], [2.147, 3.941, 18.189], [5.427, 5.917, 19.678], [3.738, 8.115, 23.819], [0.143, 3.339, 17.672], [6.81, 4.337, 16.457], [2.244, 5.572, 19.557], [3.434, 2.78, 16.196], [5.619, 0.735, 15.008], [5.487, 6.966, 23.399], [6.099, 7.407, 18.554], [8.225, 3.519, 15.241], [3.729, 6.964, 19.932], [7.233, 0.417, 23.759], [3.74, 5.67, 23.771], [3.738, 9.8, 20.153], [0.359, 4.774, 16.236], [7.721, 6.073, 16.604], [3.737, 9.55, 22.282], [7.314, 1.658, 19.704], [5.223, 4.844, 17.899], [7.237, 5.67, 23.776], [0.329, 4.83, 20.033], [8.987, 8.436, 22.008], [8.316, 0.795, 15.088], [8.986, 5.52, 19.65], [5.487, 3.186, 22.004], [0.244, 5.671, 23.779], [1.983, 1.712, 23.391], [0.075, 1.911, 16.446], [5.583, 0.587, 19.775], [5.7, 5.911, 13.431], [8.49, 10.216, 17.775], [0.238, 9.552, 22.284], [0.232, 0.417, 23.759], [8.989, 6.969, 23.404], [7.856, 7.914, 17.354], [7.236, 4.304, 22.301], [0.217, 9.829, 20.164], [3.734, 2.86, 23.82], [0.241, 8.115, 23.818], [6.427, 7.122, 10.517], [1.927, 4.937, 12.202], [6.684, 9.04, 16.078], [9.538, 6.196, 14.692], [9.016, 7.266, 18.905], [0.187, 1.723, 19.203], [2.523, 5.257, 15.946], [2.303, 6.617, 17.829], [3.841, 8.514, 18.201], [9.406, 8.128, 16.007], [6.166, 2.51, 17.354], [10.271, 0.268, 11.969], [1.996, 10.122, 17.858], [1.896, 2.234, 12.708], [0.043, 10.191, 16.31], [7.32, 3.242, 19.002], [6.619, 9.245, 13.777], [3.5, 1.145, 14.534]]}, "structure_after_r2SCAN": {"cell_angstrom": [10.5, 10.5, 29.0], "elements": "Si O O Si O O O O O O O O O O Si O O O O Si O Si O Si O O O Si O O Si O Si Si O O O O O Si O O Si Si Si Si Si O O O O O O Si Si O O O Si Si Si Si O O O O O O Si Si O O O O O Hf O O Hf Hf O O O Hf Hf O Hf O Hf O O Hf O O O O O O O O O O Hf Hf O Hf O Hf Hf Hf O O Hf O O O O O O O O Hf O O O O O O Hf O O Hf O Hf Hf O Hf O Hf Hf Hf O O O Li O O La O O La O La O O O O O La Li La La", "tags": "011000001100101101111111010100100110011011101011111001101100001100000110122221121212221222111222221221211121111121112211121121211222111122212122111111111111111111", "positions_angstrom": [[5.218, 5.362, 7.94], [1.604, 6.534, 14.296], [8.225, 3.924, 9.222], [4.324, 3.213, 6.051], [1.137, 1.319, 5.867], [6.629, 0.207, 6.069], [0.399, 10.289, 8.021], [4.559, 6.758, 7.381], [0.329, 4.637, 9.518], [2.839, 7.591, 12.022], [2.836, 3.386, 5.409], [2.194, 7.564, 6.597], [0.438, 8.054, 10.092], [7.838, 1.337, 8.187], [0.954, 3.203, 9.056], [8.911, 6.399, 10.001], [4.456, 1.588, 6.18], [9.16, 9.757, 9.621], [4.337, 9.446, 13.405], [8.678, 2.121, 14.263], [5.366, 5.0, 9.551], [4.818, 9.382, 9.248], [4.299, 9.641, 10.818], [7.423, 1.746, 11.583], [0.028, 6.51, 5.448], [10.36, 6.359, 12.288], [10.154, 7.907, 7.602], [9.877, 7.247, 11.1], [5.563, 3.87, 5.175], [4.366, 4.037, 7.474], [0.718, 1.157, 13.008], [4.326, 9.26, 6.228], [7.028, 4.199, 5.877], [9.333, 5.123, 9.074], [8.964, 8.477, 11.808], [3.38, 8.829, 8.593], [7.637, 2.713, 6.085], [5.981, 8.333, 9.278], [4.122, 3.507, 11.51], [1.472, 2.885, 6.145], [6.467, 4.748, 11.799], [5.506, 7.566, 12.136], [4.18, 8.561, 12.047], [0.607, 7.782, 6.279], [2.481, 6.297, 12.962], [0.201, 0.11, 6.4], [9.11, 10.0, 11.21], [7.516, 2.284, 13.082], [4.108, 1.55, 19.283], [1.387, 0.219, 14.126], [10.111, 2.231, 13.5], [1.792, 2.91, 7.737], [9.182, 0.542, 6.088], [5.535, 3.915, 10.793], [8.663, 2.352, 9.126], [9.522, 5.233, 7.498], [6.217, 2.403, 10.711], [1.92, 2.859, 10.278], [10.381, 8.952, 8.834], [7.81, 1.194, 6.585], [5.103, 0.162, 6.621], [3.623, 8.076, 7.167], [10.197, 2.26, 8.705], [8.743, 1.945, 10.691], [5.194, 0.178, 8.229], [0.514, 9.245, 5.564], [6.644, 5.122, 7.172], [0.252, 3.848, 5.672], [9.777, 5.136, 5.911], [2.507, 3.423, 11.653], [3.909, 5.897, 13.685], [8.309, 4.967, 5.189], [9.122, 3.917, 18.13], [5.801, 8.27, 21.917], [5.802, 5.551, 21.733], [2.304, 6.805, 23.314], [2.303, 5.552, 21.733], [7.615, 0.092, 11.724], [9.204, 0.201, 19.596], [5.799, 1.55, 23.306], [7.534, 9.564, 20.126], [4.049, 0.257, 23.671], [4.157, 4.253, 19.998], [7.55, 9.388, 22.203], [0.551, 4.143, 22.22], [2.298, 3.025, 21.924], [2.134, 0.348, 19.532], [7.548, 2.697, 23.74], [9.298, 1.55, 23.309], [9.301, 3.028, 21.928], [5.818, 4.601, 14.941], [4.357, 2.975, 17.953], [7.451, 4.618, 20.07], [7.55, 7.952, 23.737], [2.294, 0.302, 21.72], [9.305, 5.556, 21.739], [9.298, 0.303, 21.72], [2.303, 8.272, 21.916], [5.716, 10.204, 17.896], [0.549, 2.697, 23.742], [5.799, 0.299, 21.719], [7.446, 6.847, 13.894], [4.051, 4.14, 22.213], [7.024, 0.402, 16.539], [2.436, 3.796, 18.114], [5.723, 5.754, 19.602], [4.052, 7.954, 23.735], [0.43, 3.177, 17.589], [7.026, 4.227, 16.383], [2.542, 5.418, 19.474], [3.696, 2.646, 16.113], [5.825, 0.587, 14.987], [5.802, 6.804, 23.316], [6.386, 7.245, 18.478], [8.452, 3.406, 15.197], [4.033, 6.802, 19.864], [7.548, 0.255, 23.676], [4.054, 5.508, 23.688], [4.041, 9.647, 20.074], [0.659, 4.572, 16.125], [7.974, 5.937, 16.531], [4.052, 9.388, 22.199], [7.639, 1.506, 19.622], [5.464, 4.717, 17.806], [7.552, 5.509, 23.693], [0.634, 4.684, 19.958], [9.302, 8.275, 21.925], [8.518, 0.663, 14.974], [9.291, 5.367, 19.569], [5.801, 3.024, 21.921], [0.559, 5.509, 23.696], [2.298, 1.55, 23.307], [0.241, 1.738, 16.39], [5.905, 0.444, 19.7], [5.91, 5.801, 13.343], [8.779, 10.059, 17.69], [0.553, 9.39, 22.201], [0.546, 0.255, 23.676], [9.304, 6.807, 23.321], [8.13, 7.772, 17.296], [7.551, 4.142, 22.218], [0.533, 9.665, 20.082], [4.049, 2.698, 23.737], [0.556, 7.953, 23.735], [6.551, 7.122, 10.421], [2.064, 4.869, 12.199], [6.951, 8.897, 16.015], [9.774, 6.028, 14.649], [9.316, 7.104, 18.814], [0.516, 1.559, 19.124], [2.809, 5.118, 15.875], [2.602, 6.472, 17.754], [4.146, 8.353, 18.126], [9.653, 7.986, 15.922], [6.44, 2.369, 17.292], [10.428, 0.23, 11.883], [2.312, 9.969, 17.769], [2.056, 2.159, 12.649], [0.339, 10.013, 16.254], [7.641, 3.087, 18.899], [6.854, 9.099, 13.729], [3.746, 1.068, 14.407]]}, "run_times": ["melt and quench of 2 cells with the learned potential PET-MAD, 64 runs (162 atoms): 2,010 to 5,324 s each on 4 vCPUs (AMD EPYC, Intel Xeon).", "r²SCAN relaxation, 127 runs (162 atoms): 122 to 1,111 s each on 16 vCPUs (AMD EPYC, Intel Xeon).", "HSE06 single point, 4 runs (162 atoms): 418 to 564 s each on 16 vCPUs (AMD EPYC)."]}